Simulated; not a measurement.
{"formula": "CoAsS", "space_group": "P2_13", "property": "elastic stiffness", "method": {"name": "r²SCAN, from the stresses under strains of about 1% with the atoms relaxed, at 0 K", "program": "dft", "known_error": "In our tests of r²SCAN on semiconductors and insulators without moments, the bulk modulus was typically 6% from the measured one (167 crystals), and the shear modulus 4%, mostly too high (57)."}, "notes": ["The constants are the independent ones, in Voigt's notation.", "The first three moduli are a polycrystal's, as Hill's means of Reuss's and Voigt's bounds, and they give the sound speeds and the Debye temperature. The hydrostatic bulk modulus is a single crystal's, in the limit of zero pressure. The minimum conductivity is Cahill's estimate of what vibrations alone would carry in the same solid fully disordered, at high temperature, and isn't the crystal's.", "An elastically stable crystal can still have unstable vibrations.", "The remaining notes are on the crystal's structure and ground state.", "A real form can lie above another if it is made at high pressure or temperature. DFT can also misrank two forms, as r²SCAN puts rutile above anatase, and hcp Co above bcc.", "The gap in r²SCAN is typically 20 to 30% too narrow, by our tests."], "caution": "The crystal's structure or ground state is in some doubt; see the notes after the results.", "values": {"bulk_modulus_GPa": 142, "shear_modulus_GPa": 120, "young_modulus_GPa": 281, "poisson_ratio": 0.17, "elastically_stable": true, "elastic_constants_GPa": {"C11": 343, "C12": 41.7, "C44": 103}, "density_g_per_cm3": 6.41, "hydrostatic_bulk_modulus_GPa": 142, "bulk_modulus_bounds_GPa": [142, 142], "shear_modulus_bounds_GPa": [118, 122], "universal_anisotropy_index": 0.17, "bulk_over_shear_modulus": 1.18, "young_moduli_along_x_y_z_GPa": [334, 334, 334], "linear_compressibilities_along_x_y_z_per_TPa": [2.34, 2.34, 2.34], "longitudinal_sound_speed_km_per_s": 6.87, "transverse_sound_speed_km_per_s": 4.33, "mean_sound_speed_km_per_s": 4.77, "debye_temperature_K": 584, "minimum_lattice_thermal_conductivity_W_per_m_K": 1.5}, "measured": ["Measured: density 6330 kg/m³, or 6.33 g/cm³ (cobaltite).", "Measured: density 6330 kg/m³ (cobaltite)."], "structure": {"cell": {"a": 5.561}, "sites": [["Co", "4a", 0.0065, 0.0065, 0.0065], ["As", "4a", 0.3798, 0.3798, 0.3798], ["S", "4a", 0.6176, 0.6176, 0.6176]], "relaxed_in": "r²SCAN", "starting_structure": "a calculated one from the Materials Project"}, "ground_state": {"method": "r²SCAN", "program": "dft", "energy_above_hull_meV_per_atom": 12, "magnetic_order": "none"}, "notes_on_the_results": {"notes": ["The remaining notes are on the crystal's structure and ground state.", "The crystal lies 12 meV per atom above another structure of this formula, one from the Materials Project in space group Pmn2_1."]}, "run_times": {"this_property": ["r²SCAN relaxation in a fixed cell for the elastic constants, 2 runs (12 atoms, 108 k-points, 4 steps): 17 to 22 s each on 16 vCPUs (AMD EPYC)."]}}